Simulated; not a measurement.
{"formula": "Sr2Sb2O2S3", "space_group": "C2/m", "property": "dielectric response", "method": {"name": "r²SCAN perturbation theory, at 0 K", "program": "dft", "known_error": "In our tests against measurements, in r²SCAN, electronic permittivities of main-group and closed-shell compounds were typically 4% too high (65 crystals)."}, "notes": ["In our tests on crystals that have gaps under 1.5 eV and no Pb or Bi, the electronic permittivity was up to 40% off.", "The indices and the reflectance, at normal incidence, hold well below the gap and above the vibrations, and the polarisability is by Clausius and Mossotti's relation. A single permittivity is a mean over directions, and the single index and the reflectance follow from the mean electronic permittivity. The principal indices are listed lowest first, and the birefringence is their spread.", "Tensors have x along a and y in the plane of a and b, and a Born tensor is that of the atom at its site's listed position, with a row for each direction of the field. An element's sites are numbered in the structure's order.", "The listed frequencies are harmonic, at Γ and transverse, with each degenerate set given once, and a negative one is imaginary. Stability away from Γ wasn't calculated.", "The values leave out spin–orbit coupling.", "The remaining notes are on the crystal's structure and ground state.", "The gap in r²SCAN is typically 20 to 30% too narrow, by our tests."], "caution": "Some of these results are doubtful; see the notes after them.", "structure": {"cell": {"a": 13.006, "b": 3.904, "c": 9.479, "beta": 124.6}, "sites": [["Sr", "4i", 0.0933, 0, 0.3881], ["Sb", "4i", 0.3079, 0, 0.8576], ["O", "4i", 0.3151, 0, 0.6581], ["S", "2a", 0, 0, 0], ["S", "4i", 0.3661, 0, 0.2988]], "relaxed_in": "r²SCAN", "starting_structure": "a calculated one, made by putting other elements into a structure from the Materials Project or the Crystallography Open Database and relaxing it with the learned potential PET-OMat"}, "values": {"static_permittivity": null, "electronic_permittivity": 7.85, "ionic_permittivity": null, "refractive_index": 2.8, "principal_refractive_indices": [2.062, 2.952, 3.255], "birefringence": 1.193, "reflectance_below_the_gap": 0.225, "electronic_polarisability_Å3_per_formula_unit": 32.9, "static_permittivity_tensor": null, "electronic_permittivity_tensor": [[6.86, 0, 2.2], [0, 10.6, 0], [2.2, 0, 6.1]], "born_charges_e": [{"site": "Sr", "mean": 2.85, "tensor": [[2.68, 0, 0.51], [0, 2.7, 0], [-0.07, 0, 3.16]]}, {"site": "Sb", "mean": 4.53, "tensor": [[3.44, 0, 1.08], [0, 7.12, 0], [1.03, 0, 3.01]]}, {"site": "O", "mean": -2.34, "tensor": [[-2.12, 0, 0.34], [0, -2.24, 0], [0.71, 0, -2.66]]}, {"site": "S1", "mean": -3.43, "tensor": [[-3.03, 0, -1.12], [0, -4.91, 0], [-1.74, 0, -2.34]]}, {"site": "S2", "mean": -3.32, "tensor": [[-2.48, 0, -1.37], [0, -5.12, 0], [-0.81, 0, -2.34]]}], "infrared_active_frequencies_cm-1": [-75, 80, 106, 131, 156, 166, 194, 211, 245, 335, 335, 606], "permittivity_that_each_adds": null, "other_optical_frequencies_cm-1": [51, 85, 102, 108, 137, 143, 144, 177, 263, 326, 349, 647], "highest_polar_longitudinal_frequency_cm-1": 661}, "ground_state": {"method": "r²SCAN", "program": "dft", "energy_above_hull_meV_per_atom": 5, "magnetic_order": "none"}, "notes_on_the_results": {"notes": ["The least direct gap is only 1.44 eV in r²SCAN, whose gaps are usually too narrow, so the electronic permittivity and the figures that grow with it may be too large. In our tests r²SCAN's ε∞ was 7% above measurement in GaAs, but 29% in Cu₂O, whose band edge has d states.", "The static permittivity is too unsure to count as a result. A vibration at Γ is imaginary, at 75i cm⁻¹, so in r²SCAN the crystal would distort, unless zero-point motion or heat holds it. The ions' response holds only at a minimum. Moving the atoms along the vibration at 75i cm⁻¹ would lower the space group to C2. From the electrons and the real vibrations alone, the static permittivity would be 22.7 along b, and from 8.95 to 42.4 in the plane of a and c, with a mean of 24.7. That leaves out a polar vibration that came out imaginary or at zero, so a real crystal's value may be far higher for a field along that vibration's dipole.", "The lowest optical vibration's kinetic energy is 54% S and 42% Sb, and the highest one's 91% O.", "By site, the lowest vibration's kinetic energy is 42% Sb, 34% S2 and 19% S1.", "The structure's symmetry forbids piezoelectricity."]}, "run_times": {"this_property": ["r²SCAN DFPT Γ-point phonons, permittivity and Born charges with their ground state (9 atoms, 120 k-points, further k-points of its own for the field's response): 53 s on 16 vCPUs (AMD EPYC)."]}}